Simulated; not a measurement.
{"formula": "Dy2SnS5", "space_group": "Pbam", "property": "quasiparticle band gap", "method": {"name": "G₀W₀ from r²SCAN, without phonons or spin–orbit coupling, but for the values that name the coupling", "program": "our DFT code", "known_error": "In our tests on six semiconductors with 4f electrons in the core, G₀W₀ from r²SCAN missed the measured optical gap by up to 0.5 eV, either way."}, "notes": ["The 4f electrons of Dy are held in the core, so this is the gap between the other bands, and any 4f level inside it is missed. There is no harder PAW file with that core, so every run has the usual one for Dy.", "Spin–orbit coupling on Sn can narrow the gap by tenths of an eV or more where its p or d states form a band edge, above all a degenerate one.", "Our DFT code gives the quasiparticle levels, and our own scripts extrapolate them in plane waves and k-points and interpolate them onto a denser mesh of k-points.", "Coordinates of k are in the reciprocal axes of the conventional cell.", "The remaining notes are on the crystal's structure and ground state.", "Dy is calculated as trivalent, with its 4f electrons held in the core, so their moment and levels are left out. Its PAW file is pslibrary's, regenerated with an added f projector that was set by agreement with VASP.", "The ground state's values with spin–orbit coupling are our DFT code's without it, plus the changes that VASP finds in r²SCAN, since our DFT code can't add it with our PAW files that hold 4f electrons in the core."], "values": {"band_gap_eV": 1.15, "gap_type": "indirect, but nearly direct", "valence_top_at": "near k = (0, 0, 0.12)", "conduction_bottom_at": "Γ", "least_direct_gap_eV": 1.19, "least_direct_gap_at": "Γ", "numerical_error_eV": 0.06, "quasiparticle_weight_at_valence_top": 0.75, "quasiparticle_weight_at_conduction_bottom": 0.78, "gap_between_the_same_states_in_r²SCAN_eV": 0.51, "gap_between_the_same_states_with_bare_exchange_eV": 6.4, "band_gap_with_spin_orbit_eV": 1.15, "least_direct_gap_with_spin_orbit_eV": 1.19}, "structure": {"cell": {"a": 7.737, "b": 11.321, "c": 3.794}, "sites": [["Dy", "4g", 0.0257, 0.3267, 0], ["Sn", "2b", 0, 0, 0.5], ["S", "2d", 0, 0.5, 0.5], ["S", "4g", 0.1681, 0.0978, 0], ["S", "4h", 0.1778, 0.806, 0.5]], "relaxed_in": "r²SCAN", "starting_structure": "a calculated one from the Materials Project"}, "ground_state": {"method": "r²SCAN", "program": "our DFT code", "energy_above_hull_meV_per_atom": 17, "band_gap_eV": 0.51, "band_gap_with_spin_orbit_eV": 0.51, "magnetic_order_without_4f_moments": "none"}, "notes_on_the_results": {"notes": ["At their nearest, the two edges' k-points lie 0.19 Å⁻¹ apart.", "On 30 k-points, with the screening and the empty bands cut off at 100 eV, G₀W₀'s gap is an unconverged 1.05 eV. Extrapolating the mesh, from 20 and 30 points, changes that by +0.04 eV. Extrapolating the basis, by runs with harder PAW files and cutoffs of up to 260 eV on a coarser mesh, and by a remainder that is fitted to higher cutoffs in small cells, changes it by +0.05 eV. An edge lies between the mesh's points, where the correction is interpolated. The numerical error is about ±0.06 eV, mostly from the basis.", "Spin–orbit coupling doesn't change the gap in VASP's r²SCAN on this structure, and so is taken not to change G₀W₀'s. That is only an estimate. The least direct gap with it is estimated in the same way. The coupling can't be added in our DFT code, since our PAW files with 4f electrons in the core are only scalar-relativistic."]}, "run_times": {"this_property": ["Our DFT code, G₀W₀@r²SCAN quasiparticle energies with their ground state, 3 runs (16 atoms): from 19 s (30 k-points, 821 bands, 100 eV screening cutoff) to 2.1 min (2 k-points, 3,237 bands, 260 eV screening cutoff) on 16 vCPUs, summing to 2.9 min.", "Our DFT code, G₀W₀@r²SCAN quasiparticle energies with their ground state, 3 runs (16 atoms, 2 k-points): from 21 s (821 bands, 100 eV screening cutoff) to 1.7 min (1,673 bands, 165 eV screening cutoff) on 4 vCPUs (Intel Xeon), summing to 3.1 min.", "Our DFT code, r²SCAN single point with band energies (16 atoms, 72 k-points, bands at 15 k-points): 26 s on 4 vCPUs (Intel Xeon).", "Together these used 61 vCPU-minutes."]}}